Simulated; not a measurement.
{"material": "amorphous TaYO₄ on monolayer WSe₂", "family": "amorphous insulators on monolayer channels", "design": {"channel": "WSe2", "host": "Y", "guest": "Ta", "share": 0.5, "nitrogen": 0}, "what": "one periodic stack of amorphous TaYO₄ and monolayer WSe₂, with two interfaces", "formula": "Ta19W12Y19H8O80Se24", "method": "A stack is periodic, with one perfect trigonal prismatic sheet of 12 formula units between the two faces of a film of the insulator. The film was melted and quenched alone by the learned potential PET-MAD, with every mass set to 25 u, and four hydrogens on each face, which extra anions balance (two H₂O in an oxide). Restraints kept it within 21 Å, the anions apart, and each hydrogen on an anion near its face. That potential, with D3's dispersion, laid the sheet on the film and set the stack's height. Then r²SCAN+rVV10 relaxed its atoms for up to about eight steps at Γ, and r²SCAN at one other k-point lined up the sheet and the film's middle by the potentials at their atoms. The insulator's edges are medians over 6 cells of the glass alone, which PET-MAD quenched and r²SCAN relaxed. They are from PBE0 with 1/ε∞ of exact exchange, in one snapshot of PET-MAD's zero-point and 300 K vibrations. The sheet is cut from the 2H crystal, as r²SCAN+rVV10 relaxes that. Its edges are the free sheet's in HSE06, each moved as spin–orbit coupling moves r²SCAN's. The code is our DFT code, but for the crystal, the spin–orbit shifts and the glass's ε∞, which are VASP's.", "check_against_measurements": {"summary": "This method failed its check, against 20 barriers for holes by photoemission on MoS₂ and WS₂ of one or more layers. A change of insulator was 1.31 eV off (root mean square), where 0.5 was allowed and predicting no change gives 1.28. The values were 1.0 eV off, and the worst, one each of TiO₂ and ZnO, 2.5 eV. Three changes of channel on silica were 0.95 eV off, against 0.57. Six conduction edges by internal photoemission were from 0.4 eV too low to 1.4 eV too high. These figures are from before hydrogen was tethered to the anions in the melt. The channel's gap, which the barrier for electrons subtracts, is unchecked, as are the density, the permittivity and the bonds.", "properties": {}}, "caveats": ["The barriers rest on the dipoles of the film's faces, which the potential and the assumed amount of hydrogen set, and the standard errors leave that out. The potential feels no long-range field, and nothing keeps a film unpolarised. So a stack's barriers are for the film's middle, between faces whose own can differ by 2 eV. An insulator that is grown on a sheet may meet it quite differently, and its screening of the sheet's gap isn't included.", "A stack has a gap if r²SCAN gives it over 0.3 eV at its one k-point. The others are averaged in, and the mean is unsound if they are the majority.", "By our own rule, a cell is partly crystallised if its cations' strongest Bragg peak is over half a perfect crystal's. Glassy ones have 0.15 to 0.4 of it, and some lie between.", "The hybrid's gaps of these glasses can miss those of real films by about 2 eV either way. Silica's is 9.9 eV against a measured 8.9 (Afanas'ev and Stesmans, 2000).", "The quick quench leaves defects in some films, such as molecules of water, or silicon with under four anions."], "this_stack": {"electron_barrier_ev": 1.992, "hole_barrier_ev": 2.175, "r2scan_gap_at_one_k_point_ev": 2.284}, "mean_of_all_stacks": {"electron_barrier_ev": 1.547, "hole_barrier_ev": 2.622, "percent_with_a_gap": 100.0}, "partly_crystallised": false, "strongest_bragg_peak_of_the_cations": 0.255, "closest_pair_across_without_hydrogen": {"atoms": "Se–O", "angstrom": 3.04}, "hydrogens_on_no_anion": 0, "oxygens_with_two_or_more_hydrogens": 2, "quench_ps": 14.1, "structure_from_learned_potential": {"lattice_angstrom": [[11.424, 0.0, 0.0], [-5.712, 9.894, 0.0], [0.0, 0.0, 24.584]], "sites_fractional": [["W", 0.1484, 0.6515, 0.0808], ["Se", 0.8135, 0.318, 0.0124], ["Se", 0.8128, 0.3177, 0.1465], ["W", 0.3142, 0.9846, 0.0809], ["Se", 0.9802, 0.651, 0.0137], ["Se", 0.9803, 0.651, 0.1471], ["W", 0.1452, 0.1511, 0.0817], ["Se", 0.8141, 0.818, 0.0126], ["Se", 0.8127, 0.8178, 0.1481], ["W", 0.3127, 0.4855, 0.0807], ["Se", 0.9806, 0.1511, 0.0128], ["Se", 0.9783, 0.1514, 0.1486], ["W", 0.4802, 0.8181, 0.0802], ["Se", 0.1467, 0.4855, 0.0129], ["Se", 0.1463, 0.4841, 0.1484], ["W", 0.4802, 0.3175, 0.0803], ["Se", 0.147, 0.9863, 0.0147], ["Se", 0.1469, 0.9844, 0.1488], ["W", 0.6467, 0.6516, 0.0801], ["Se", 0.311, 0.3169, 0.0143], ["Se", 0.3141, 0.3188, 0.1483], ["W", 0.8131, 0.9846, 0.0803], ["Se", 0.4795, 0.6509, 0.0127], ["Se", 0.4806, 0.6519, 0.1479], ["W", 0.6459, 0.1502, 0.0797], ["Se", 0.3135, 0.8181, 0.0127], ["Se", 0.3146, 0.8182, 0.1485], ["W", 0.8123, 0.4841, 0.08], ["Se", 0.4791, 0.1509, 0.0124], ["Se", 0.481, 0.1518, 0.148], ["W", 0.9799, 0.8189, 0.0809], ["Se", 0.646, 0.4842, 0.0125], ["Se", 0.6462, 0.4846, 0.1475], ["W", 0.9807, 0.3181, 0.0802], ["Se", 0.647, 0.9839, 0.0122], ["Se", 0.6466, 0.985, 0.1477], ["O", 0.3236, 0.7475, 0.6594], ["Y", 0.8179, 0.5861, 0.6443], ["Ta", 0.5034, 0.4646, 0.3603], ["O", 0.453, 0.4559, 0.9084], ["O", 0.2646, 0.0148, 0.7133], ["O", 0.9762, 0.9699, 0.728], ["O", 0.3787, 0.1291, 0.8079], ["O", 0.7145, 0.4659, 0.5589], ["O", 0.6066, 0.6267, 0.494], ["O", 0.8111, 0.3786, 0.653], ["Y", 0.8154, 0.09, 0.5735], ["O", 0.1924, 0.4894, 0.7786], ["Ta", 0.8162, 0.9461, 0.6891], ["O", 0.8358, 0.5973, 0.2657], ["O", 0.2056, 0.2614, 0.5929], ["Y", 0.9435, 0.0246, 0.8134], ["Y", 0.3456, 0.6356, 0.3559], ["O", 0.9295, 0.4242, 0.3708], ["O", 0.8737, 0.1579, 0.8488], ["Y", 0.0616, 0.8219, 0.7346], ["Ta", 0.2501, 0.3627, 0.7457], ["Ta", 0.0304, 0.4792, 0.4349], ["O", 0.1215, 0.6625, 0.4383], ["O", 0.5084, 0.937, 0.5931], ["Y", 0.8257, 0.1881, 0.3519], ["O", 0.9971, 0.1401, 0.5212], ["O", 0.1577, 0.7099, 0.7604], ["Y", 0.1785, 0.2916, 0.3892], ["O", 0.4955, 0.6647, 0.606], ["Y", 0.7536, 0.4259, 0.3345], ["Ta", 0.2327, 0.6261, 0.7195], ["Ta", 0.2943, 0.336, 0.8758], ["O", 0.8815, 0.8688, 0.4528], ["O", 0.432, 0.8153, 0.4022], ["O", 0.6026, 0.9914, 0.8478], ["O", 0.7895, 0.2841, 0.2777], ["Y", 0.2202, 0.1408, 0.5184], ["O", 0.7669, 0.9918, 0.3937], ["O", 0.1937, 0.4894, 0.4083], ["Y", 0.7928, 0.6384, 0.4681], ["O", 0.6171, 0.844, 0.681], ["O", 0.1303, 0.89, 0.4908], ["O", 0.0787, 0.4969, 0.684], ["Ta", 0.8973, 0.0472, 0.4525], ["O", 0.3313, 0.4444, 0.3305], ["Ta", 0.3851, 0.7377, 0.5799], ["O", 0.9638, 0.5267, 0.8253], ["Ta", 0.4364, 0.8424, 0.8337], ["Ta", 0.0698, 0.8941, 0.4202], ["O", 0.0282, 0.2202, 0.3186], ["O", 0.5904, 0.5147, 0.6471], ["O", 0.2513, 0.5354, 0.57], ["O", 0.9078, 0.7405, 0.5487], ["O", 0.0932, 0.9409, 0.8147], ["O", 0.7387, 0.2952, 0.8299], ["O", 0.3384, 0.2712, 0.7117], ["Ta", 0.7293, 0.1392, 0.7989], ["Ta", 0.5664, 0.648, 0.6834], ["O", 0.6598, 0.4896, 0.401], ["O", 0.2353, 0.776, 0.5557], ["Ta", 0.1404, 0.3566, 0.5494], ["Ta", 0.0798, 0.8001, 0.5742], ["O", 0.6456, 0.2171, 0.3689], ["Y", 0.3093, 0.8388, 0.4665], ["O", 0.1737, 0.387, 0.8984], ["Y", 0.0264, 0.3694, 0.8358], ["O", 0.7716, 0.7587, 0.6728], ["O", 0.8829, 0.2853, 0.7532], ["Ta", 0.9195, 0.3129, 0.675], ["Y", 0.5132, 0.4843, 0.5594], ["Y", 0.5171, 0.1433, 0.5643], ["O", 0.032, 0.7791, 0.6493], ["O", 0.5949, 0.6472, 0.7571], ["O", 0.4314, 0.0603, 0.4831], ["O", 0.567, 0.0964, 0.7537], ["O", 0.1749, 0.9962, 0.5875], ["O", 0.0705, 0.83, 0.9083], ["O", 0.5757, 0.4381, 0.2986], ["O", 0.9809, 0.5764, 0.5852], ["O", 0.3854, 0.4219, 0.8089], ["O", 0.7874, 0.8392, 0.8629], ["Y", 0.4514, 0.1417, 0.403], ["Y", 0.1465, 0.1063, 0.6581], ["O", 0.4284, 0.2677, 0.5437], ["O", 0.4956, 0.1482, 0.6583], ["O", 0.8636, 0.482, 0.4731], ["O", 0.0924, 0.0795, 0.425], ["O", 0.9803, 0.2988, 0.6024], ["O", 0.4461, 0.7072, 0.8667], ["Ta", 0.8548, 0.4242, 0.546], ["O", 0.8656, 0.5979, 0.7365], ["O", 0.4163, 0.799, 0.7605], ["O", 0.7794, 0.0098, 0.7609], ["O", 0.3574, 0.5373, 0.7033], ["O", 0.1405, 0.2382, 0.8085], ["Y", 0.5787, 0.6167, 0.8441], ["O", 0.2459, 0.1488, 0.8989], ["O", 0.2342, 0.34, 0.4891], ["O", 0.7807, 0.109, 0.6651], ["Y", 0.5978, 0.7979, 0.4469], ["O", 0.74, 0.9771, 0.4988], ["O", 0.7344, 0.2289, 0.5513], ["O", 0.9257, 0.0136, 0.6274], ["O", 0.3102, 0.887, 0.8672], ["Ta", 0.2493, 0.015, 0.8545], ["O", 0.0972, 0.2648, 0.7011], ["O", 0.0117, 0.4008, 0.5083], ["O", 0.9463, 0.7288, 0.3934], ["O", 0.5356, 0.6461, 0.3773], ["O", 0.6038, 0.3513, 0.7506], ["O", 0.723, 0.5454, 0.8408], ["O", 0.3847, 0.2914, 0.3958], ["O", 0.2446, 0.9529, 0.39], ["O", 0.4375, 0.7634, 0.5072], ["Ta", 0.4447, 0.1794, 0.7271], ["Ta", 0.7688, 0.4622, 0.7905], ["Y", 0.5079, 0.9524, 0.6831], ["O", 0.9656, 0.2327, 0.4224], ["H", 0.7511, 0.579, 0.2493], ["H", 0.06, 0.2385, 0.2817], ["H", 0.9006, 0.6229, 0.2362], ["H", 0.8365, 0.3078, 0.2435], ["H", 0.9826, 0.8211, 0.9012], ["H", 0.0351, 0.5986, 0.8029], ["H", 0.0622, 0.7467, 0.8946], ["H", 0.7616, 0.8792, 0.8919]]}, "structure_after_r2scan": {"lattice_angstrom": [[11.424, 0.0, 0.0], [-5.712, 9.894, 0.0], [0.0, 0.0, 24.584]], "sites_fractional": [["W", 0.1306, 0.662, 0.082], ["Se", 0.7961, 0.3288, 0.0135], ["Se", 0.7955, 0.3284, 0.1491], ["W", 0.2961, 0.9959, 0.0823], ["Se", 0.9618, 0.6612, 0.0149], ["Se", 0.9637, 0.6621, 0.1489], ["W", 0.1289, 0.1625, 0.0833], ["Se", 0.7962, 0.8289, 0.0141], ["Se", 0.7954, 0.8287, 0.1501], ["W", 0.2961, 0.4956, 0.0821], ["Se", 0.9634, 0.1622, 0.0142], ["Se", 0.9614, 0.1627, 0.1504], ["W", 0.4634, 0.8288, 0.0818], ["Se", 0.13, 0.496, 0.0138], ["Se", 0.1293, 0.4952, 0.1501], ["W", 0.4628, 0.3288, 0.0821], ["Se", 0.129, 0.9975, 0.0155], ["Se", 0.1296, 0.9954, 0.1508], ["W", 0.6292, 0.6616, 0.0819], ["Se", 0.2945, 0.3276, 0.0153], ["Se", 0.2969, 0.3297, 0.1507], ["W", 0.7959, 0.9956, 0.0821], ["Se", 0.4625, 0.6614, 0.0137], ["Se", 0.4631, 0.6623, 0.15], ["W", 0.6291, 0.1615, 0.0815], ["Se", 0.2966, 0.8293, 0.0141], ["Se", 0.297, 0.829, 0.1499], ["W", 0.7948, 0.4945, 0.0819], ["Se", 0.4621, 0.1621, 0.0138], ["Se", 0.4635, 0.1623, 0.15], ["W", 0.9628, 0.8297, 0.0824], ["Se", 0.6292, 0.495, 0.0138], ["Se", 0.6291, 0.4953, 0.1501], ["W", 0.963, 0.3293, 0.0817], ["Se", 0.6296, 0.995, 0.0136], ["Se", 0.6293, 0.9957, 0.1499], ["O", 0.3279, 0.7428, 0.6576], ["Y", 0.8254, 0.5906, 0.6412], ["Ta", 0.5031, 0.4566, 0.362], ["O", 0.4587, 0.457, 0.9082], ["O", 0.2715, 0.0099, 0.7129], ["O", 0.9844, 0.9684, 0.7269], ["O", 0.3831, 0.1308, 0.8065], ["O", 0.7244, 0.4684, 0.5559], ["O", 0.6076, 0.6232, 0.4952], ["O", 0.8231, 0.3808, 0.6455], ["Y", 0.8205, 0.0866, 0.5724], ["O", 0.1986, 0.4873, 0.7772], ["Ta", 0.8245, 0.9471, 0.6879], ["O", 0.8334, 0.5941, 0.2706], ["O", 0.2128, 0.2559, 0.5914], ["Y", 0.9521, 0.0245, 0.8123], ["Y", 0.3452, 0.6286, 0.357], ["O", 0.9366, 0.4173, 0.3705], ["O", 0.8811, 0.1579, 0.8467], ["Y", 0.0663, 0.8188, 0.7348], ["Ta", 0.2563, 0.3607, 0.7445], ["Ta", 0.0356, 0.4728, 0.4349], ["O", 0.1306, 0.6565, 0.4347], ["O", 0.5116, 0.9331, 0.5919], ["Y", 0.8265, 0.1825, 0.3524], ["O", 0.0008, 0.1366, 0.52], ["O", 0.1641, 0.7078, 0.7603], ["Y", 0.1785, 0.2813, 0.388], ["O", 0.5007, 0.6641, 0.6062], ["Y", 0.7602, 0.4264, 0.3408], ["Ta", 0.24, 0.625, 0.719], ["Ta", 0.3006, 0.3371, 0.8752], ["O", 0.8804, 0.8574, 0.4519], ["O", 0.4355, 0.8129, 0.4012], ["O", 0.6151, 0.9873, 0.8457], ["O", 0.7889, 0.2838, 0.2802], ["Y", 0.2368, 0.1364, 0.5153], ["O", 0.7691, 0.9858, 0.3942], ["O", 0.1988, 0.4792, 0.41], ["Y", 0.7914, 0.628, 0.4725], ["O", 0.6252, 0.8449, 0.6803], ["O", 0.1226, 0.8711, 0.4899], ["O", 0.0858, 0.4954, 0.683], ["Ta", 0.9011, 0.0399, 0.4521], ["O", 0.3328, 0.4368, 0.331], ["Ta", 0.3879, 0.7328, 0.5782], ["O", 0.9694, 0.5249, 0.8234], ["Ta", 0.4455, 0.8433, 0.8312], ["Ta", 0.0635, 0.8785, 0.4194], ["O", 0.0264, 0.2097, 0.318], ["O", 0.5987, 0.5157, 0.6464], ["O", 0.2622, 0.5287, 0.5661], ["O", 0.9069, 0.7393, 0.5537], ["O", 0.1001, 0.939, 0.8154], ["O", 0.7445, 0.2934, 0.8293], ["O", 0.3436, 0.2676, 0.7107], ["Ta", 0.7362, 0.1394, 0.7973], ["Ta", 0.5732, 0.6487, 0.6825], ["O", 0.655, 0.4794, 0.4056], ["O", 0.2398, 0.7714, 0.5547], ["Ta", 0.1472, 0.3477, 0.5471], ["Ta", 0.0837, 0.7968, 0.5734], ["O", 0.6501, 0.2142, 0.3725], ["Y", 0.3103, 0.8338, 0.4655], ["O", 0.1805, 0.3901, 0.8971], ["Y", 0.0323, 0.3692, 0.8351], ["O", 0.7788, 0.7589, 0.6728], ["O", 0.8842, 0.288, 0.7505], ["Ta", 0.9274, 0.3131, 0.6727], ["Y", 0.5135, 0.4817, 0.5603], ["Y", 0.5217, 0.1397, 0.564], ["O", 0.042, 0.7814, 0.6493], ["O", 0.5983, 0.645, 0.7562], ["O", 0.4154, 0.0584, 0.4836], ["O", 0.569, 0.09, 0.7539], ["O", 0.186, 0.9942, 0.5853], ["O", 0.0954, 0.8384, 0.9118], ["O", 0.5819, 0.4352, 0.3013], ["O", 0.9912, 0.5802, 0.5824], ["O", 0.391, 0.4213, 0.8081], ["O", 0.7848, 0.8395, 0.8585], ["Y", 0.4494, 0.1309, 0.4006], ["Y", 0.1531, 0.1014, 0.6565], ["O", 0.4373, 0.2675, 0.5459], ["O", 0.5023, 0.1455, 0.6573], ["O", 0.8717, 0.4773, 0.4729], ["O", 0.0908, 0.0676, 0.4241], ["O", 0.9884, 0.2959, 0.6008], ["O", 0.4513, 0.7074, 0.8651], ["Ta", 0.8624, 0.4202, 0.5469], ["O", 0.8719, 0.5942, 0.7342], ["O", 0.4224, 0.7946, 0.758], ["O", 0.7917, 0.0148, 0.7586], ["O", 0.3632, 0.5339, 0.7021], ["O", 0.147, 0.2382, 0.8079], ["Y", 0.5847, 0.6163, 0.843], ["O", 0.2537, 0.1508, 0.8989], ["O", 0.2393, 0.3286, 0.4868], ["O", 0.789, 0.1095, 0.6635], ["Y", 0.6021, 0.7933, 0.4463], ["O", 0.7448, 0.9693, 0.4991], ["O", 0.7385, 0.2246, 0.5495], ["O", 0.9346, 0.0139, 0.6263], ["O", 0.3242, 0.8925, 0.8652], ["Ta", 0.2576, 0.0167, 0.8547], ["O", 0.1019, 0.2635, 0.7005], ["O", 0.0187, 0.3973, 0.5084], ["O", 0.9407, 0.7111, 0.3936], ["O", 0.5338, 0.6373, 0.379], ["O", 0.6102, 0.3465, 0.7497], ["O", 0.7294, 0.5448, 0.8387], ["O", 0.3828, 0.2789, 0.395], ["O", 0.2404, 0.9418, 0.39], ["O", 0.4426, 0.7619, 0.5058], ["Ta", 0.4499, 0.1762, 0.7263], ["Ta", 0.7759, 0.461, 0.7889], ["Y", 0.51, 0.9481, 0.6817], ["O", 0.9681, 0.2256, 0.4225], ["H", 0.7434, 0.5683, 0.2574], ["H", 0.0573, 0.2267, 0.281], ["H", 0.8931, 0.6222, 0.2393], ["H", 0.8509, 0.3211, 0.2503], ["H", 0.0025, 0.8134, 0.9042], ["H", 0.0416, 0.5979, 0.8015], ["H", 0.1015, 0.7594, 0.9024], ["H", 0.746, 0.8849, 0.8787]]}, "definitions": "The barrier for holes is the channel's valence edge less the insulator's, and that for electrons is the insulator's conduction edge less the channel's. By our own rule, the glass's valence edge passes over one filled level for every 20 anions, which in oxides usually puts it 0.2 to 0.7 eV under the highest, and with nitrogen can put it further. Its conduction edge passes over up to as many empty levels that are spread over fewer than ten atoms.", "run_times": ["r²SCAN and HSE06 on the channel in our DFT code, 2 runs (3 to 12 atoms): 24 to 45 s each on 16 vCPUs (AMD EPYC, Intel Xeon).", "melt, quench and vibrations of the glass with PET-MAD, 6 runs (96 atoms): 1,339 to 1,531 s each on 4 vCPUs (AMD EPYC).", "r²SCAN relaxation of the glass in our DFT code, 6 runs (96 atoms): 94 to 526 s each on 16 vCPUs (AMD EPYC, Intel Xeon).", "levels of the glass in our DFT code, once with HSE06 and twice with dielectric-dependent PBE0, 6 runs (96 atoms): 187 to 313 s each on 16 vCPUs (AMD EPYC, Intel Xeon).", "melt and quench of the film with PET-MAD, 16 runs (126 atoms): 1,295 to 3,818 s each on 4 vCPUs (AMD EPYC).", "relaxation of the sheet on the film with PET-MAD and D3, 16 runs (162 atoms): 469 to 949 s each on 4 vCPUs (AMD EPYC).", "r²SCAN+rVV10 relaxation of the stack in our DFT code, 16 runs (162 atoms): 74 to 158 s each on 16 vCPUs (AMD EPYC)."]}